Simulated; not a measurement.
{"material": "amorphous Sb₂₉Te₇₁", "family": "infrared chalcogenide glasses", "design": {"base": "Te", "second": "Sb", "second_percent": 29, "third": null, "third_percent": 0, "fourth": null, "fourth_percent": 0}, "nominal_atomic_percent": {"Sb": 29.0, "Te": 71.0}, "method": "A learned potential (a NEP) cooled 6 melts of about 100 atoms (starting temperature 1200 K) at 0.7 to 2.1 K/ps, under 0.3 GPa, and another, PET-MAD, annealed them. r²SCAN+rVV10 then relaxed each glass's atoms and volume at 0 K. The melts were cooled under a load, which was chosen to bring six trial glasses near their measured densities. So fast a quench leaves more disorder than a real glass has, and the composition may really crystallise or unmix. VASP then calculated the cells in r²SCAN+rVV10 at one k-point, without spin. A learned potential proposes how the ions follow a strain or a field, and directions in which it slides are pinned. That can leave one cell's modulus a fifth too high. The moduli are Voigt's averages, an upper bound. Neighbours are counted within 0.4 Å of the sum of their covalent radii but not across four-membered rings, and their means are over the atoms. The mean bond length averages each kind of bond's median. The formation energy is from the elements' crystals and molecules, with no correction. The electrons' responses are plain r²SCAN's. The spectrum is of independent electrons on a finer mesh, with the empty bands raised by HSE06's shift. Tauc's line is fitted where α is 100,000 to 400,000 per cm. The index is at 1550 nm, from that spectrum alone. The index leaves out the defects' absorption, below the Tauc gap or under 0.25 eV in r²SCAN. A nearly gapless cell's index can be a fifth from the others'.", "check_against_measurements": {"summary": "Against measurements on chalcogenide films and glasses, this method's mean error, and its root-mean-square error in a change, were: density 3% low and 4% (32 cases, and 1 with no value); Young's modulus 14% low and 20% (32 cases); index 7% high and 11% (18 cases); dielectric constant κ 4% high and 24% (8 cases, and 2 with no value); Tauc gap 22% low and 29% (27 cases). Over amorphous materials of all sorts, they were 1% high and 2% for 50 bond lengths, and 1% high and 13% for 53 coordination numbers. Between like materials the Tauc gap did no better than predicting no change. There were too few cases to judge dielectric constant κ. No formation energy or thermal conductivity was compared.", "properties": {"density": {"bar": "met", "least_change_taken_as_resolved": "10%"}, "Young's modulus": {"bar": "missed, with an error in a change of 20%, against a bar of 13% and 44% for predicting no change", "least_change_taken_as_resolved": "22%"}, "refractive index": {"bar": "missed, with an error in a change of 11%, against a bar of 3.5% and 22% for predicting no change", "least_change_taken_as_resolved": "13%"}, "mean bond length": {"bar": "missed, with an error in a change of 2.7% among films, against a bar of 2% and 22% for predicting no change", "least_change_taken_as_resolved": "4%"}, "mean coordination number": {"bar": "missed, with an error in a change of 13% (15% among films), against a bar of 10% and 69% for predicting no change", "least_change_taken_as_resolved": "17%"}}, "failed": {"Tauc gap, between like materials": "an error in a change of 29%, against a bar of 9% and 24% for predicting no change"}}, "remarks": ["Tauc's line is fitted to the cells' mean r²SCAN spectrum of independent electrons, raised by that much, where α is 100,000 to 400,000 cm⁻¹."], "density_g_per_cm3": {"mean": 5.869, "standard_error": 0.02, "cells": 6}, "youngs_modulus_gpa": {"mean": 20.978, "standard_error": 0.649, "cells": 6}, "refractive_index": {"mean": 5.004, "standard_error": 0.117, "cells": 4}, "tauc_gap_ev": {"mean": 0.621, "standard_error": 0.039, "cells": 4}, "mean_coordination": {"mean": 2.523, "standard_error": 0.048, "cells": 6}, "mean_bond_length_angstrom": {"mean": 2.895, "standard_error": 0.008, "cells": 6}, "formation_energy_ev_per_atom": {"mean": 0.027, "standard_error": 0.003, "cells": 6}, "neighbours": {"Sb": {"Sb": {"number": 0.034, "median_distance_angstrom": 2.956}, "Te": {"number": 3.23, "median_distance_angstrom": 2.905}}, "Te": {"Sb": {"number": 1.319, "median_distance_angstrom": 2.905}, "Te": {"number": 0.901, "median_distance_angstrom": 2.864}}}, "spectrum": {"note": "Near and below the gap it includes the defect states that so fast a quench leaves.", "photon_energy_ev": [0.1, 0.6, 1.1, 1.6, 2.1, 2.6, 3.1, 3.6], "epsilon_2": [0.0, 8.643, 9.839, 18.293, 23.537, 23.803, 19.221, 14.605]}, "notes_on_the_results": {"remarks": ["4 of the 6 melts showed Bragg peaks at first, and ended amorphous only when cooled again, faster.", "Cell 1 gave no response to a field. The electrons didn't reach self-consistency.", "Cell 2 gave no response to a field. Its gap in r²SCAN is under 0.25 eV, which is too narrow for a finite field.", "Cell 3 gave no response to a field. Its gap in r²SCAN is under 0.25 eV, which is too narrow for a finite field.", "Cell 4 gave no response to a field. Its gap in r²SCAN is under 0.25 eV, which is too narrow for a finite field.", "HSE06's highest filled and lowest empty levels at Γ, which may be a defect's, lie 0.85, 0.40, 0.29, 0.33 eV apart in the cells. It puts the six levels on each side of the gap 0.25 eV further apart, on average, than r²SCAN does.", "The cells' own indices are 5.148, 4.659, 5.047, 5.191, and those cells' mean density is 5.855 g/cm³.", "These cells' mean spectrum absorbs at the index's wavelength (α is about 60,000 cm⁻¹), so that figure is the real part."]}, "run_times": ["melt and quench on a learned NEP in LAMMPS, and an anneal on PET-MAD-S 1.6, 6 runs (97 to 103 atoms): 599 to 1,339 s each on 4 vCPUs (AMD EPYC, Intel Xeon).", "r²SCAN+rVV10 relaxation in VASP, 6 runs (97 to 103 atoms): 1,219 to 2,333 s each on 16 vCPUs (AMD EPYC, Intel Xeon).", "a step, with no result, 4 runs: 64 to 6,261 s each on 16 vCPUs (AMD EPYC, Intel Xeon).", "r²SCAN+rVV10 elastic constants in VASP, 6 runs (97 to 103 atoms): 1,023 to 2,015 s each on 16 vCPUs (AMD EPYC, Intel Xeon).", "HSE06 levels in VASP, 4 runs (97 to 103 atoms): 208 to 339 s each on 16 vCPUs (AMD EPYC, Intel Xeon).", "r²SCAN optical spectrum in VASP, 4 runs (97 to 103 atoms): 397 to 529 s each on 16 vCPUs (AMD EPYC, Intel Xeon)."]}